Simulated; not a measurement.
{"formula": "RbNa(BF4)2", "space_group": "R-3m", "property": "spin–orbit splittings at the band edges", "method": {"name": "r²SCAN with spin–orbit coupling", "program": "dft", "known_error": "In our tests on 11 semiconductors with no atom heavier than tellurium, r²SCAN's split-off energies were typically 5% under the measured ones (in Carrier and Wei, arXiv:cond-mat/0403409), while its gaps are usually too narrow, and its spin splittings have had only one test against measurement (Sakano et al., arXiv:1205.3005)."}, "notes": ["The bands, and so the gap, were made self-consistent with spin–orbit coupling, with no atom moved.", "The crystal has an inversion, which with time reversal keeps every level twofold, so no band's spins are split.", "Coordinates of k are in the reciprocal axes of the conventional cell.", "The remaining notes are on the crystal's structure and ground state.", "The gap of a halide in r²SCAN is typically 25 to 35% too narrow, by our tests."], "structure": {"cell": {"a": 5.295, "c": 18.954}, "sites": [["Rb", "3a", 0, 0, 0], ["Na", "3b", 0, 0, 0.5], ["B", "6c", 0, 0, 0.2272], ["F", "6c", 0, 0, 0.1537], ["F", "18h", 0.1443, 0.8557, 0.2521]], "relaxed_in": "r²SCAN", "starting_structure": "a calculated one, made by putting other elements into a structure from the Materials Project or the Crystallography Open Database and relaxing it with the learned potential PET-OMat"}, "values": {"r²SCAN_gap_without_the_coupling_eV": 9.14, "r²SCAN_gap_with_the_coupling_eV": 9.14, "valence_top_at": "zone-boundary point k = (0.5, 0, 0.5)", "conduction_bottom_at": "Γ", "valence_spin_splitting_meV": 0, "valence_spin_splitting_coefficient_α_eV_Å": 0, "conduction_spin_splitting_meV": 0, "conduction_spin_splitting_coefficient_α_eV_Å": 0}, "ground_state": {"method": "r²SCAN", "program": "dft", "energy_above_hull_meV_per_atom": 0, "magnetic_order": "none"}, "notes_on_the_results": {"notes": ["Without the coupling, neither edge is a threefold level that lies clear of the other bands, so no split-off energy is given."]}, "run_times": {"this_property": ["r²SCAN+SOC single point with band energies (12 atoms, 108 k-points, with a search for the band edges over many further k-points): 6 s on 16 vCPUs (Intel Xeon)."]}}